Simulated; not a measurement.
{"formula": "Cs3Sc2PuTe6", "space_group": "C2/m", "property": "effective masses", "method": {"name": "r²SCAN+rVV10 without spin–orbit coupling or phonons, as the bare bands' conductivity masses, averaged over each edge's carriers at 300 K", "program": "The DFT code and BoltzTraP2 26.3.1", "known_error": "We have no test on magnets or on bands as narrow as its electrons', whose masses depend strongly on the functional, and whose real carriers often hop as small polarons."}, "notes": ["A carrier's mass is the harmonic mean over directions.", "The distance to the next band is the least at one k-point, among the states within 0.1 eV of the edge.", "The masses are averaged over magnetic domains.", "The moments are held in their order, which a real crystal may have lost at 300 K. Another order, even of nearly the same energy, can halve or double a heavy mass.", "Values are capped at 50 mₑ. A heavier mass is only rough, and the interpolation's noise can make it far too light.", "In reality an actinide's 5f bands are much changed by spin–orbit coupling and by correlation, which are left out, so the figures for any edge that is made of them are only a rough guide.", "The remaining notes are on the crystal's structure and ground state.", "A partly filled 5f shell has several states in r²SCAN, and a calculation can end in one that is up to 0.1 eV per atom above the lowest, with another gap and another ranking of the magnetic orders.", "With moments on an open 5f shell, the gap in r²SCAN+rVV10 was typically one to two thirds of HSE06's in our tests, both without spin–orbit coupling, which may narrow them.", "r²SCAN+rVV10 can choose the wrong magnetic order, or give one to a crystal that really has none."], "caution": "Some of these results are doubtful; see the notes after them.", "values": {"electron_mass_mₑ": 12, "electron_masses_by_direction_mₑ": {"along a": 6.5, "along b": 11, "normal to the ab plane": "over 50"}, "electron_density_of_states_mass_mₑ": 11, "effective_density_of_conduction_states_at_300_K_per_cm3": 8.6e+20, "distance_to_the_next_conduction_band_of_its_spin_eV": 0.0, "hole_mass_mₑ": 1.3, "hole_masses_by_direction_mₑ": {"along b": 0.7, "at 3° from a": 1.2, "at 3° from the normal to the ab plane": 9.6}, "hole_density_of_states_mass_mₑ": 1.4, "effective_density_of_valence_states_at_300_K_per_cm3": 4.1e+19, "distance_to_the_next_valence_band_of_its_spin_eV": 0.03}, "structure": {"cell": {"a": 7.655, "b": 13.283, "c": 9.158, "beta": 106.22}, "sites": [["Cs", "2a", 0, 0, 0], ["Cs", "4g", 0, 0.339, 0], ["Sc", "4h", 0, 0.1673, 0.5], ["Pu", "2d", 0, 0.5, 0.5], ["Te", "4i", 0.2113, 0, 0.6834], ["Te", "8j", 0.237, 0.325, 0.6861]], "relaxed_in": "r²SCAN+rVV10", "starting_structure": "a calculated one from the Alexandria database"}, "ground_state": {"method": "r²SCAN+rVV10", "program": "dft", "energy_above_hull_meV_per_atom": 9, "magnetic_order": "antiferromagnetic"}, "notes_on_the_results": {"notes": ["Electrons: 6.55 mₑ along a, 10.9 along b and 590 normal to the ab plane, with a harmonic mean of 12.2. Their density-of-states mass, with all bands and valleys, is 10.5 mₑ. At the edge's own wavevector, the next band of its spin lies 0.09 eV higher. Among the states within 0.1 eV of the edge, that vertical distance falls to zero.", "The gap of these bands, 0.81 eV, is well under HSE06's, 1.67, so their edges may be other states than the real ones, or have other shapes.", "The magnetic cell is twice as large as the crystal's primitive cell. That folds the bands, so the next band can be the same one, brought from another wavevector.", "The remaining notes are on the crystal's structure and ground state.", "The ground state's moments on plutonium are the spins alone, without the orbital moments that spin–orbit coupling brings. The real moments on plutonium, and their order, may be quite different, or they may vanish.", "In its magnetic order, a distortion strains the crystal by up to 0.2%, which is averaged out in the structure that is given.", "The ground state's band edges weren't searched for again with spin–orbit coupling, so its gap with that may be too wide."]}, "run_times": {"this_property": ["r²SCAN+rVV10 single point with band energies, 7 runs (24 atoms, 60 k-points, spin-polarised): from 4.6 min (bands at 1 k-point) to 21 min (bands at 130 k-points) on 16 vCPUs, summing to 89 min.", "BoltzTraP2, band interpolation and Boltzmann transport (24 atoms, 16 bands, 675 irreducible k-points): 19 s on 4 vCPUs (AMD EPYC).", "Together these used 24 vCPU-hours."]}}